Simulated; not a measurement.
{"formula": "PdCu2Zn", "space_group": "I-4m2", "property": "relaxed structure and formation energy", "method": {"name": "r²SCAN", "program": "dft", "known_error": "On alloys and other crystals with few anions or none in our tests, it missed measured formation enthalpies by 0.05 eV per atom and volumes by 1.5% on average. Its competing phases and elements may have used any of our builds. Put on one zero, their energies agreed within 0.13 meV per atom in nine of ten, but about one magnetic run in fifty ended in another state."}, "notes": ["A learned potential took the relaxation's first steps, and DFT finished it. No distortion of lower symmetry was looked for, except any that an order of spins or orbitals brings, so the crystal may be unstable against one.", "The hull is built from a list of measured and predicted phases of these elements, in the same method. Most of those were relaxed by a learned potential and then loosely by DFT, which in a few left the potential's cell as it was.", "In our tests the cohesive energies of 22 transition metals missed by 0.4 eV per atom on average, and a compound carries its elements' errors in proportion.", "The states at the Fermi level are averaged over about 0.1 eV.", "A label such as Cu1 counts that element's sites, in the structure's order.", "The formation energy is relative to fcc Pd (ferromagnetic in r²SCAN, unlike the real metal; the moments lower that metal by about 10 meV per Pd atom), fcc Cu and hcp Zn."], "values": {"formation_energy_eV_per_atom": -0.249, "energy_above_hull_meV_per_atom": 49, "cohesive_energy_eV_per_atom": 3.59, "band_gap_eV": 0.0, "states_at_fermi_level_per_eV_per_atom": 0.25, "unenhanced_sommerfeld_coefficient_mJ_per_K2_per_mol_of_atoms": 0.58, "density_g_per_cm3": 9.7, "volume_Å3_per_atom": 12.79, "magnetic_order": "none", "dimensions_of_bonding": 3, "is_polar": false, "nearest_neighbours_Å": {"Cu–Cu": 2.61, "Pd–Cu": 2.61, "Pd–Zn": 2.61}, "neighbours": {"Pd": "8 Cu (4 at 2.61 and 4 at 2.65 Å) and 4 Zn at 2.61 Å [cuboctahedron]", "Cu1": "4 Cu at 2.61 Å, 4 Zn at 2.61 Å and 4 Pd at 2.65 Å [cuboctahedron]", "Cu2": "4 Pd at 2.61 Å, 4 Cu at 2.61 Å and 4 Zn at 2.65 Å [cuboctahedron]", "Zn": "4 Pd at 2.61 Å and 8 Cu (4 at 2.61 and 4 at 2.65 Å) [cuboctahedron]"}, "shortest_distances_of_other_pairs_Å": {"Pd–Pd": 3.75, "Zn–Zn": 3.75}, "lowest_mixture_of_other_formulas": [{"formula": "PdZn", "space_group": "P4/mmm", "share_of_atoms": 0.5, "formation_energy_eV_per_atom": -0.596, "structure_is_from": "the Materials Project"}, {"formula": "Cu", "share_of_atoms": 0.5}], "energy_above_that_mixture_meV_per_atom": 49}, "structure": {"cell": {"a": 3.75, "c": 7.276}, "sites": [["Pd", "2a", 0, 0, 0], ["Cu", "2b", 0, 0, 0.5], ["Cu", "2c", 0, 0.5, 0.25], ["Zn", "2d", 0, 0.5, 0.75]], "relaxed_in": "r²SCAN", "before_relaxation": {"source": "a calculated one from the Alexandria database", "space_group": "I-4m2", "cell": {"a": 3.778, "c": 7.475}, "sites": [["Pd", "2a", 0, 0, 0], ["Cu", "2b", 0, 0, 0.5], ["Cu", "2c", 0, 0.5, 0.25], ["Zn", "2d", 0, 0.5, 0.75]]}}, "notes_on_the_results": {"notes": ["Another structure of this formula, one built by analogy in space group P4/mmm, lies 25 meV per atom below the crystal. That structure has a formation energy of −0.274 eV per atom and 12.8 Å³ per atom, and is listed with 4 atoms in its primitive cell. On its own mesh of k-points, that structure's gap is zero in r²SCAN.", "No lower state came from starting with parallel spins."]}, "run_times": {"relaxation_and_ground_state": ["The learned potential PET-MAD, first guess at the structure, which DFT may not use (4 atoms): 11 s on 4 vCPUs (AMD EPYC).", "r²SCAN single point, 4 runs (4 atoms): from 9 s (600 k-points, light settings) to 13 s (600 k-points, spin-polarised, light settings) on 4 vCPUs (Intel Xeon), summing to 45 s.", "r²SCAN relaxation (4 atoms, 800 k-points, 6 steps): 11 s on 4 vCPUs (Intel Xeon).", "r²SCAN relaxation (4 atoms, 4,500 k-points, 6 steps): 31 s on 16 vCPUs (Intel Xeon).", "r²SCAN single point with band energies (4 atoms, 864 k-points, bands at 336 k-points): 22 s on 4 vCPUs (Intel Xeon).", "Together these used 14 vCPU-minutes."]}}